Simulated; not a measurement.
{"material": "amorphous TiO₂", "defect": "Sc in place of Ti", "method": "These results are calculated by density functional theory, in the hybrid HSE06 unless a key names another functional. The film is modelled by 6 periodic cells, with no surface, which were chosen from 8 for a low energy and a wide gap. First the learned potential PET-MAD-S 1.6 quenched them from the melt at about 50 K/ps, with springs to keep hot anions from pairing. r²SCAN then aged each by keeping whichever of over 100 local disturbances lowered it, and r²SCAN+rVV10 relaxed it to zero stress. Plain r²SCAN then relaxed its atoms once more. Each site is a random Ti atom of a cell. The film only relaxes about the defect, and isn't melted or annealed with it, so an impurity that was there during growth may be bonded otherwise. Our plane-wave PAW DFT code relaxed each charge at fixed volume and spin, first in r²SCAN (500 eV) from distorted starts and from the neighbouring charges' structures, and then in HSE06 (450 eV) from the best of those, at Γ. Spin–orbit coupling and zero-point motion are left out. Charged cells have Kumagai and Oba's correction, and vertical levels that of Gake et al., both in our own code, with the film's dielectric constants from perturbation theory in r²SCAN, at Γ in one to three of its cells.", "known_error": "In our tests, mostly on vacancies, H and main-group guests in oxides and nitrides, a site's thermodynamic level in HSE06 moved by 0.05 eV in VASP at the same structures (root mean square), by 0.2 in a cell four times as large, and by 0.2 with 60% more starts, which moved a mean of six sites by 0.1. Most hardly moved, and a few by 1 eV or more. Those starts moved HSE06's vertical levels by 0.4 eV, and formation energies in both HSE06 and r²SCAN by 0.2, apart from two sites in Si₃N₄. Where we compared them, HSE06's gaps of such cells lay from about 1.5 eV under measured ones (SiO₂ and AlN) to about 1 over (Nb₂O₅), so whether a level near an edge is in a real film's gap isn't settled.", "check_against_measurements": "In HSE06, eleven vertical levels in amorphous oxides were 0.9 eV from measured absorption, photoemission and detrapping energies (root mean square), which misses our bar of 0.6, though an absorption also has the attraction that these leave out. The error in a change was 1.2 eV, against 2.1 for predicting none. HSE06's thermodynamic levels in two silicate glasses failed against redox potentials in melts: under 80% of pairs were in order, and changes were worse than predicting none. A melt compensates each charge and these cells don't, and the errors follow the defect's charge, by about 1 eV for each unit.", "definitions": "A level is the Fermi level at which two relaxed charges are equal in energy, whatever barrier lies between them. A vertical level keeps the atoms of its first charge, and has no attraction between electron and hole. Each method's edges are its own highest filled and lowest empty levels of the same cell with nothing added. They can be tail states, and they and the film's own traps can lie on the miscoordinated atoms that a fast quench leaves. U is the level at which a charge gains an electron less that at which it loses one. It is given only at sites where every carrier is on or beside the defect, and the spin on the Sc changes in both steps with no bond between anions made or broken, so its mean needn't be the difference of the mean levels. A carrier counts as spread if under about half of it lies in a sphere of 15 atoms' volume. So small a cell can't hold a shallow, hydrogen-like state. A state with no unpaired electron is spin-restricted. Each method has its own state of each charge, which is the lowest that it found, except that one with a spread carrier has to be 0.7 eV lower to count, and one with a carrier trapped elsewhere 0.5 eV. Charges that weren't tried can be lower, as the film itself can trap further carriers. A bond is any contact within 0.45 Å of the covalent radii's sum that no third atom bridges at over 80°. Formation energies have the Fermi level at the method's own valence edge, and exchange atoms with hcp Sc and ω-Ti. They leave out what the glass itself gained, where undoing the defect shows a gain. If the Sc held all the change, its formal valence would be the charge plus 4. An atom's spin or share is that in its Voronoi cell.", "charges_tried": ["0", "−1"], "site": "2 of 6", "place_angstrom": [0.75, 10.3, 6.89], "bonds_of_the_Ti_that_was_there_in_r2scan": "O at 1.70, O at 1.93, O at 1.99, O at 2.07, O at 2.08, O at 2.24 Å", "the_host_cells_atoms_by_number_of_bonds_in_r2scan": {"O": {"2": 16, "3": 46, "4": 10}, "Ti": {"5": 8, "6": 26, "7": 2}}, "structure_before_relaxing_made_from_the_r2scan_host": {"lattice_angstrom": [[10.793, -0.065, -0.27], [-0.067, 10.968, -0.284], [-0.276, -0.288, 10.715]], "positions_angstrom": {"O1": [7.68, 6.9, 1.8], "O2": [7.91, 8.21, 5.47], "O3": [10.62, 1.47, -0.19], "O4": [2.48, 8.18, 9.56], "O5": [7.06, 0.1, 5.81], "O6": [9.34, 9.24, 10.44], "O7": [0.48, 2.34, 2.52], "O8": [8.64, 2.74, 4.87], "O9": [9.69, 10.28, 5.7], "O10": [10.11, 0.92, 4.14], "O11": [2.57, 9.88, 7.36], "O12": [8.84, 8.46, 7.78], "O13": [8.07, 4.98, 10.7], "O14": [4.33, 8.24, 6.93], "O15": [4.32, 9.82, 9.29], "O16": [4.97, 2.05, 4.67], "O17": [9.86, 8.01, 3.84], "O18": [8.25, 10.81, 8.24], "O19": [2.88, 0.3, 4.16], "O20": [3.62, 3.24, 7.32], "O21": [2.43, 6.11, 8.13], "O22": [8.29, 9.58, 2.93], "O23": [10.29, 6.23, 5.7], "O24": [3.7, 8.66, 4.06], "O25": [3.19, 6.56, 1.28], "O26": [7.42, 1.4, 3.32], "O27": [0.3, 3.58, 5.52], "O28": [8.16, 3.48, 1.76], "O29": [2.38, 2.29, 10.95], "O30": [8.43, 4.74, 6.47], "O31": [6.6, 2.62, 6.76], "O32": [1.12, 6.57, 0.01], "O33": [5.7, 4.17, 8.3], "O34": [7.05, 7.51, 9.61], "O35": [1.03, 5.68, 3.93], "O36": [1.36, 1.11, 6.26], "O37": [6.39, 9.19, 7.71], "O38": [5.96, 7.65, 3.84], "O39": [5.81, 10.2, 2.46], "O40": [5.01, 2.38, 9.98], "O41": [9.69, 2.17, 7.36], "O42": [9.18, 0.67, 1.75], "O43": [7.97, 2.4, 9.58], "O44": [7.0, 10.34, -0.1], "O45": [4.77, 6.48, 9.31], "O46": [5.75, 0.61, 8.55], "O47": [2.72, 3.16, 4.46], "O48": [0.59, 8.34, 7.14], "O49": [8.39, 5.83, 3.86], "O50": [1.73, 4.38, 1.92], "O51": [5.93, 4.85, 0.42], "O52": [4.22, 0.58, 0.74], "O53": [0.42, 10.17, 2.49], "O54": [2.4, 7.18, 5.72], "O55": [1.58, -0.3, 0.36], "O56": [0.13, 0.1, 8.54], "O57": [4.55, 3.57, 2.22], "O58": [5.46, 7.79, 1.02], "O59": [10.3, 5.99, 1.4], "O60": [1.02, 9.45, 4.84], "O61": [9.71, 6.04, 8.53], "O62": [3.93, 5.65, 4.1], "O63": [3.25, 9.34, 1.69], "O64": [4.84, 5.87, 6.65], "O65": [3.21, 4.57, 9.9], "O66": [4.19, 0.79, 6.79], "O67": [9.92, 4.03, 3.16], "O68": [1.45, 7.81, 3.03], "O69": [10.62, 3.69, 10.07], "O70": [6.11, 4.32, 4.86], "O71": [7.11, 6.44, 7.26], "O72": [6.73, 1.64, 0.95], "Ti73": [6.8, 1.71, 5.08], "Ti74": [9.37, 1.26, 8.88], "Ti75": [3.12, 1.49, 5.43], "Ti76": [2.88, 6.72, -0.52], "Ti77": [1.0, 2.9, 0.78], "Ti78": [0.69, 7.38, 4.84], "Ti79": [9.46, 4.66, 4.98], "Ti80": [4.55, 10.14, 7.52], "Ti81": [5.34, 11.38, 10.14], "Ti82": [3.88, 4.9, 8.06], "Ti83": [4.17, 7.09, 5.09], "Ti84": [10.0, 9.93, 3.7], "Ti85": [7.85, 7.73, 3.62], "Ti86": [5.73, 7.37, 8.01], "Ti87": [4.15, 3.65, 0.41], "Ti88": [9.19, 2.19, 3.0], "Ti89": [4.51, 3.84, 3.96], "Ti90": [1.5, 6.31, 1.97], "Ti91": [8.02, 9.75, 6.44], "Ti92": [6.54, 4.63, 6.6], "Ti93": [3.15, 10.07, -0.01], "Ti94": [9.02, 6.75, 7.08], "Ti95": [10.62, 10.78, 0.53], "Ti96": [1.13, 3.84, 3.64], "Ti97": [7.22, 3.37, 0.14], "Ti98": [9.9, 5.3, 10.18], "Ti99": [4.94, 8.68, 2.54], "Ti100": [7.38, 0.04, 2.01], "Ti101": [5.18, 2.3, 7.91], "Ti102": [2.29, 7.95, 7.55], "Ti103": [6.54, 6.63, 0.21], "Ti104": [10.45, 1.89, 5.76], "Ti105": [2.18, 9.62, 3.31], "Ti106": [7.88, 9.18, 9.34], "Ti107": [8.73, 5.3, 2.02], "Sc108": [0.75, 10.3, 6.89]}}, "gap_in_hse06_ev": 4.27, "gap_in_r2scan_ev": 3.01, "levels": [{"charges": "0/−1", "above_valence_edge_in_hse06_ev": 1.46, "below_conduction_edge_in_hse06_ev": 2.81, "above_valence_edge_in_r2scan_ev": 0.72, "notes_on_hse06": ["Here the spin changes on the atoms beside the Sc, and hardly on the Sc itself."]}], "vertical_levels": [{"from_charge": "0", "to_charge": "−1", "above_valence_edge_in_hse06_ev": 3.35, "below_conduction_edge_in_hse06_ev": 0.92}], "states_in_hse06": [{"charge": "0", "unpaired_electrons": 1, "carriers": "on or beside the defect", "lowest_of_the_charges_tried_at_fermi_levels": "below 1.46 eV", "formation_energy_in_r2scan_ev": 1.23, "bonds_of_the_added_Sc": "O at 2.00, O at 2.07, O at 2.08, O at 2.12, O at 2.14, O at 2.16 Å", "atoms_with_most_spin": [{"atom": "O56", "spin": 0.86, "from_the_added_atom_angstrom": 2.1, "bonds": "Ti at 2.01, Sc at 2.07 Å"}, {"atom": "O41", "spin": 0.14, "from_the_added_atom_angstrom": 3.5, "bonds": "Ti at 1.80, Ti at 1.81 Å"}], "other_minima": [{"uncorrected_energy_over_this_in_hse06_ev": 0.12, "unpaired_electrons": 1, "carriers": "some trapped elsewhere in the film"}, {"uncorrected_energy_over_this_in_hse06_ev": 0.46, "unpaired_electrons": 1, "carriers": "some trapped elsewhere in the film"}, {"uncorrected_energy_over_this_in_hse06_ev": 0.65, "unpaired_electrons": 1, "carriers": "some trapped elsewhere in the film"}], "unpaired_electrons_tried_in_either_method": [1], "starts": {"HSE06": 4, "r²SCAN": 12}, "largest_force_ev_per_angstrom": 0.009, "relaxed_positions_of_atoms_that_moved_over_0.15_angstrom": {"O48": [0.68, 8.22, 7.06], "O56": [0.26, 0.59, 8.58]}}, {"charge": "−1", "unpaired_electrons": 0, "lowest_of_the_charges_tried_at_fermi_levels": "above 1.46 eV", "formation_energy_in_r2scan_ev": 1.95, "correction_included_in_hse06_ev": 0.0, "bonds_of_the_added_Sc": "O at 2.00, O at 2.01, O at 2.06, O at 2.15, O at 2.17, O at 2.17 Å", "unpaired_electrons_tried_in_either_method": [0], "starts": {"HSE06": 1, "r²SCAN": 10}, "largest_force_ev_per_angstrom": 0.037, "relaxed_positions_of_atoms_that_moved_over_0.15_angstrom": {"O8": [8.34, 2.93, 4.68], "O10": [10.01, 1.02, 4.31], "O18": [8.39, 10.81, 8.2], "O19": [3.01, 0.2, 4.05], "O27": [0.18, 3.53, 5.61], "O31": [6.47, 2.68, 6.68], "O36": [1.53, 1.14, 6.03], "O41": [9.16, 2.27, 7.12], "O48": [0.63, 8.36, 7.43], "O56": [0.15, 0.94, 8.05], "O70": [6.0, 4.47, 4.87], "Ti74": [9.35, 1.38, 8.71], "Ti75": [3.19, 1.42, 5.31], "Ti83": [4.02, 7.1, 5.17], "Ti104": [10.51, 1.79, 6.02]}}]}